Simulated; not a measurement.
{"formula": "La2SiO5", "space_group": "C2/c", "property": "band gap", "method": {"name": "HSE06, without phonons or spin–orbit coupling, but for the values that name the coupling", "program": "dft"}, "caution": "The crystal's structure or ground state is in some doubt; see the notes after the results.", "values": {"band_gap_eV": 6.28, "gap_type": "direct", "valence_top_at": "Γ", "conduction_bottom_at": "Γ", "least_direct_gap_eV": 6.28, "band_gap_with_spin_orbit_eV": 6.28}, "measured": ["Measured on La2SiO5 (P21/c): optical gap 4.94 eV (undoped, indirect-allowed Tauc plot, diffuse reflectance).", "Measured on La2SiO5 (P21/c): optical gap 4.94 eV (undoped, indirect Tauc plot, diffuse reflectance)."], "structure": {"cell": {"a": 14.846, "b": 7.052, "c": 11.072, "beta": 121.6}, "sites": [["La", "8f", 0.0369, 0.2495, 0.4628], ["La", "8f", 0.1461, 0.1235, 0.8313], ["Si", "8f", 0.1787, 0.4153, 0.3126], ["O", "8f", 0.0167, 0.0891, 0.8947], ["O", "8f", 0.0964, 0.5143, 0.1589], ["O", "8f", 0.118, 0.2203, 0.3124], ["O", "8f", 0.1913, 0.4448, 0.9386], ["O", "8f", 0.2067, 0.13, 0.6649]], "relaxed_in": "r²SCAN", "starting_structure": "a calculated one from the Alexandria database"}, "ground_state": {"method": "r²SCAN", "program": "dft", "energy_above_hull_meV_per_atom": 23, "band_gap_eV": 5.13, "magnetic_order": "none"}, "notes_on_the_results": {"notes": ["Spin–orbit coupling doesn't change the gap in r²SCAN on this structure, and so is taken not to change HSE06's.", "The remaining notes are on the crystal's structure and ground state.", "The crystal lies 23 meV per atom above another structure of this formula, one from the Materials Project in space group P2_1/c."], "on_the_method": {"known_error": "In our tests on 19 crystals other than halides to which it gave over 6 eV, HSE06 missed the measured gap, mostly an edge of absorption, by 0.65 eV on average, and was usually too narrow."}}, "run_times": {"this_property": ["HSE06 single point with band energies (32 atoms, 12 k-points, bands at 4 k-points): 32 s on 16 vCPUs (AMD EPYC).", "r²SCAN+SOC single point with band energies (32 atoms, 24 k-points, with a search for the band edges over many further k-points): 41 s on 16 vCPUs (AMD EPYC).", "Together these used 19 vCPU-minutes.", "Of these, the runs added for a study of the band edges with spin–orbit coupling (methods run: r²SCAN+SOC) used 11 vCPU-minutes.", "A calculation may also rest on runs that weren't added for it."]}}